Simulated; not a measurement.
{"formula": "Nb2VPd9", "space_group": "P4/mmm", "property": "Bader charges", "method": {"name": "r²SCAN, with Bader's analysis of the density", "program": "our DFT code", "known_error": "In our tests on over 100 crystals, our DFT code's and VASP's mean charges of an element differed by 0.01 e in the median, and by about 0.3 e at most, in perchlorates, where our DFT code's match a calculation with all the electrons."}, "notes": ["A Bader charge is not an oxidation state: in a salt it's usually smaller, and in an alloy it also counts how the atoms share the space.", "Our own script averages the atoms' charges, and gives any maximum of the density on a bond between two like atoms of a non-metal or metalloid to those atoms.", "Electrons between the atoms, as in an electride, count as an atom's unless the density has a maximum there.", "The remaining notes are on the crystal's structure and ground state.", "r²SCAN can give a metal moments that are too large, or that the real one lacks, and can choose the wrong order."], "values": {"mean_charges_e": {"Nb": 1.49, "V": 1.17, "Pd": -0.46}, "mean_basin_volumes_Å3": {"Nb": 12.8, "V": 10.8, "Pd": 16.2}}, "structure": {"cell": {"a": 3.936, "c": 11.77}, "sites": [["Nb", "2g", 0, 0, 0.3266], ["V", "1a", 0, 0, 0], ["Pd", "1c", 0.5, 0.5, 0], ["Pd", "2e", 0, 0.5, 0.5], ["Pd", "2h", 0.5, 0.5, 0.3361], ["Pd", "4i", 0, 0.5, 0.1685]], "relaxed_in": "r²SCAN", "starting_structure": "a calculated one from the Alexandria database"}, "ground_state": {"method": "r²SCAN", "program": "our DFT code", "energy_above_hull_meV_per_atom": 41, "magnetic_order": "antiferromagnetic"}, "run_times": {"this_property": ["Our DFT code, r²SCAN single point with Bader charges (24 atoms, 243 k-points, spin-polarised): 81 s on 16 vCPUs (Intel Xeon)."]}}